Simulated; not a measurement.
{"formula": "MoC", "space_group": "P6_3/mmc", "property": "the elastic constants, and the bulk, shear and Young's moduli", "method": {"name": "small strains, starting from the crystal as relaxed in revPBE", "program": "our DFT code", "run_in": "revPBE", "as_run": ["Our DFT code strained the relaxed crystal, in revPBE."], "in_general": "The cell is strained slightly along each independent direction, its atoms are relaxed, and the elastic constants are read from the stresses, in the ground state's own method and magnetic order. The moduli are Hill's means for a dense polycrystal at 0 K. They say how a perfect crystal gives at first, and nothing of when it yields or breaks. Our DFT code, VASP or ABINIT gives the forces and stresses, and our own scripts fit the constants to them. Outside our DFT code they also relax the atoms, and they correct VASP's stress for its cutoff."}, "notes": ["Our DFT code strained the relaxed crystal, in revPBE."], "structure": {"cell": {"a": 3.021, "c": 10.725}, "sites": [["Mo", "4f", "1/3", "2/3", 0.6199], ["C", "2a", 0, 0, 0], ["C", "2c", "1/3", "2/3", 0.25]], "relaxed_in": "revPBE", "starting_structure": "a calculated one from the Materials Project"}, "values": {"bulk_modulus_in_GPa": 326, "shear_modulus_in_GPa": 136, "Young's_modulus_in_GPa": 357}, "notes_on_the_results": {"notes": ["Elastic constants in GPa (atoms relaxed under strains of about 2%, x along a and y in the plane of a and b): C₁₁ = 502, C₁₂ = 152, C₁₃ = 298, C₃₃ = 464, C₄₄ = 157.", "A polycrystal, by Hill's mean: bulk modulus 326 GPa, shear modulus 136 GPa, Young's modulus 357 GPa, Poisson's ratio 0.32."]}, "run_times": {"this_calculation": ["Our DFT code, revPBE relaxation in a fixed cell for the elastic constants, 4 runs (8 atoms, 3,388 k-points): from 12 s (3 steps) to 93 s (6 steps) on 16 vCPUs, summing to 2.5 min."]}}